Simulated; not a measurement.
{"formula": "As5Se8", "space_group": "F-43m", "property": "plasma frequency and Fermi velocity", "method": {"name": "r²SCAN+rVV10", "program": "The DFT code and BoltzTraP2 26.3.1", "known_error": "In our tests on 28 metals, its plasma frequencies missed the measured ones by 13% in the median and were mostly too high, most of all in the magnets Fe and FeSn, at 1.7 and 2.6 times the measured."}, "notes": ["BoltzTraP2 interpolated the bands from 35 irreducible k-points. The sums over the Fermi surface are at 300 K, without spin–orbit coupling. The plasma frequency is Drude's, unscreened. All electrons are taken to have one mean free path λ, which isn't calculated. Correlations that make electrons heavier are left out."], "values": {"plasma_frequency_eV": 1.45, "rms_fermi_velocity_1e5_m_per_s": 2.71, "resistivity_times_mean_free_path_1e-16_ohm_m2": 64.7}, "structure": {"cell": {"a": 11.023}, "sites": [["As", "4a", 0, 0, 0], ["As", "16e", 0.3859, 0.3859, 0.3859], ["Se", "16e", 0.1272, 0.1272, 0.1272], ["Se", "16e", 0.619, 0.619, 0.619]], "relaxed_in": "r²SCAN+rVV10", "starting_structure": "a calculated one from the Alexandria database"}, "ground_state": {"method": "r²SCAN+rVV10", "program": "dft", "energy_above_hull_meV_per_atom": 92, "magnetic_order": "none"}, "notes_on_the_results": {"notes": ["On their own k-mesh, these sums have 0.28 states per eV and atom at the Fermi level."]}, "run_times": {"this_property": ["r²SCAN+rVV10 single point with band energies (13 atoms, 5×5×5 k-mesh, bands at 16 k-points): 28 s on 4 vCPUs (AMD EPYC).", "r²SCAN+rVV10 single point with band energies, 2 runs (13 atoms, 5×5×5 k-mesh): 13 s (bands at 35 k-points) and 49 s (bands at 320 k-points) on 16 vCPUs (AMD EPYC).", "BoltzTraP2, band interpolation and Boltzmann transport, 2 runs (13 atoms, 1 band): 2 s (16 irreducible k-points) and 3 s (35 irreducible k-points) on 4 vCPUs (AMD EPYC).", "Together these used 19 vCPU-minutes."]}}